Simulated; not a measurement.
{"formula": "CsSmSiS4", "space_group": "P2_12_12_1", "property": "electronic permittivity and Born charges", "method": {"name": "HSE06 perturbation theory, with the ions held, on the structure from r²SCAN+rVV10", "program": "our DFT code", "known_error": "In our tests of HSE06 on 19 crystals without moments, the electronic permittivity was typically 2% from the measured one, and at worst 35% too low, but no tested crystal had 4f in the core."}, "notes": ["The indices and the reflectance, at normal incidence, hold well below the gap and above the vibrations, and the polarisability is by Clausius and Mossotti's relation. A single permittivity is a mean over directions, and the single index and the reflectance follow from the mean electronic permittivity. The principal indices are listed lowest first, and the birefringence is their spread.", "Tensors have x along a and y in the plane of a and b, and a Born tensor is that of the atom at its site's listed position, with a row for each direction of the field. An element's sites are numbered in the structure's order.", "The structure's stability wasn't tested in HSE06.", "The remaining notes are on the crystal's structure and ground state.", "Sm is calculated as trivalent, with its 4f electrons held in the core, so their moment and levels are left out. Its PAW file is pslibrary's, regenerated with an added f projector that was set by agreement with VASP.", "Sm's empty 4f level may really lie below the conduction band, and narrow the gap.", "The gap in r²SCAN+rVV10 is usually too narrow, unless a real 4f level lies inside it."], "caution": "Some of these results are doubtful; see the notes after them.", "structure": {"cell": {"a": 6.378, "b": 6.708, "c": 17.629}, "sites": [["Cs", "4a", -0.0032, 0.0098, 0.0325], ["Sm", "4a", 0.2069, 0.5164, 0.728], ["Si", "4a", 0.2109, 0.0182, 0.3353], ["S", "4a", 0.0517, 0.5147, 0.0933], ["S", "4a", 0.0698, 0.7489, 0.8564], ["S", "4a", 0.1061, 0.246, 0.8482], ["S", "4a", 0.1181, 0.0651, 0.221]], "relaxed_in": "r²SCAN+rVV10", "starting_structure": "a measured one from the Crystallography Open Database"}, "values": {"electronic_permittivity": 4.22, "refractive_index": 2.05, "principal_refractive_indices": [1.936, 2.091, 2.13], "birefringence": 0.194, "reflectance_below_the_gap": 0.119, "electronic_polarisability_Å3_per_formula_unit": 23.3, "electronic_permittivity_tensor": [[4.54, 0, 0], [0, 4.37, 0], [0, 0, 3.75]], "born_charges_e": [{"site": "Cs", "mean": 1.46, "tensor": [[1.17, -0.02, -0.04], [-0.01, 1.3, 0.04], [-0.04, 0.05, 1.9]]}, {"site": "Sm", "mean": 3.39, "tensor": [[4.3, 0, 0.13], [-0.07, 3.62, -0.01], [-0.08, 0.16, 2.26]]}, {"site": "Si", "mean": 2.33, "tensor": [[2.96, -0.09, 0.03], [-0.05, 2.45, -0.39], [-0.34, -0.06, 1.59]]}, {"site": "S1", "mean": -1.76, "tensor": [[-2.35, 0.06, 0.15], [0.09, -1.16, 0.02], [0.28, 0.06, -1.78]]}, {"site": "S2", "mean": -1.77, "tensor": [[-1.9, -0.04, 0.02], [-0.03, -2.1, -0.2], [-0.04, -0.07, -1.3]]}, {"site": "S3", "mean": -1.83, "tensor": [[-1.93, 0.11, -0.2], [0.1, -2.34, 0.26], [-0.14, 0.17, -1.22]]}, {"site": "S4", "mean": -1.82, "tensor": [[-2.25, -0.34, -0.23], [-0.34, -1.77, 0.36], [-0.13, 0.19, -1.45]]}]}, "ground_state": {"method": "r²SCAN+rVV10", "program": "our DFT code", "energy_above_hull_meV_per_atom": 0, "magnetic_order_without_4f_moments": "none"}, "notes_on_the_results": {"notes": ["The field's k-mesh was a little too coarse. So HSE06's response is corrected by two thirds of the change that r²SCAN shows from that mesh to a converged one, since HSE06's electronic permittivity changed by about that share in our tests. Uncorrected, the mean electronic permittivity is 4.20."]}, "run_times": {"this_property": ["Our DFT code, HSE06 single point (28 atoms, 9 k-points): 2.6 min on 16 vCPUs (AMD EPYC).", "Our DFT code, HSE06 DFPT permittivity and Born charges with their ground state (28 atoms, 9 k-points): 14 min on 32 vCPUs (AMD EPYC).", "Our DFT code, r²SCAN DFPT permittivity and Born charges with their ground state (28 atoms, 9 k-points): 1.8 min on 16 vCPUs (Intel Xeon).", "Our DFT code, r²SCAN DFPT permittivity and Born charges with their ground state (28 atoms, 12 k-points, 72-point k-mesh for the field's response in a reduced basis): 62 s on one H100 GPU.", "Together these used 8.9 vCPU-hours and 62 s of an H100."]}}